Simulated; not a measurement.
{"material": "amorphous SiO₂/largely crystalline HfO₂ with an oxide layer of 50% Nd and 50% U, at 3.6×10¹⁴ cations/cm²", "family": "thinner and thicker dipole layers between amorphous silica and largely crystalline hafnia", "design": {"dopant": "U", "codopant": "Nd", "share": 50, "cations": 4}, "added_cations_1e14_per_cm2": {"Nd": 1.81, "U": 1.81}, "method": "Learned potentials made this structure. NEP89 quenched the two films, and PET-MAD relaxed them, and then, with every mass set to 25 u, melted the middle of the stack at 5000 K, held it at 3200 K for 4.5 ps, cooled it to 1400 K in 9 ps and then to 100 K, and relaxed it. r²SCAN in our DFT code at 500 eV (PAW, Γ point, dipole correction) then relaxed it for up to 12 steps, towards 0.12 eV/Å. Atoms tagged 0 stayed where the potentials put them, and those tagged 2 moved as one body. The undoped stacks' and crystalline oxides' values were calculated beforehand in our DFT code, with the same PAW files. A threshold shift is the vacuum step of a blank, which is the same stack with a layer of HfO₂, less this stack's. The learned potential is poor for open 4f shells, so it melted La in place of Nd, and only the DFT relaxation tells the two apart. There Nd is trivalent, with its 4f electrons held in the core, so their levels are left out of the gap. The blank's layer has as many cations as this one. What HSE06 adds to the blank is taken from a blank with eight. No cell was tested for whether bonds still join the silica to the hafnia.", "check_against_measurements": "At this dose the method failed its check. With La, Al and Y, mean shifts from the blank were 0.165 V off, where predicting no shift gives 0.166, though the three came out in the measured order. From the stack with no layer, which wasn't the check's zero, they were 0.05 V off. The measured values were interpolated or scaled from other doses, and the other elements and quantities are unchecked at this one. No measured shift was compared for Nd. No measured shift was compared for U.", "limits": "There is no silicon channel, gate metal or fixed charge, and the layer was put at the interface by hand. The potentials have no explicit long-range electrostatics. PET-MAD's energies favour large dipoles more than r²SCAN's do, so it probably exaggerates differences between layers. The slab's free faces can set its gap. The melt's height is fixed by an assumed volume for each oxide, which the added thickness mostly repeats.", "note": "This is one small glass. Its step scatters from glass to glass by 0.6 to 1.2 V, depending on the layer, so only the mean of many is a prediction. A state's shares are as our DFT code divides it among the atoms, and another division would give other shares.", "caution": "Some of these results are doubtful; see the notes after them.", "zero_of_the_shifts": "The blank only adds HfO₂ to HfO₂, which should shift nothing, yet its vacuum step lies 0.21 ± 0.05 V from that of the stack with no layer, for an unknown cause. So the zero of these shifts is unsure by about that much, and those from the blank were mostly more negative than the measured ones.", "threshold_shift_of_all_cells_V": {"mean": -0.228, "standard_error": 0.063, "cells": 125, "mean_from_the_stack_with_no_layer": -0.016}, "r2SCAN": {"vacuum_step_hafnia_less_silica_eV": -1.532, "slab_gap_eV": 1.768, "highest_filled_state_shares": {"O": 0.94, "Si": 0.0, "Hf": 0.05, "Nd": 0.01, "U": 0.0}, "lowest_empty_state_shares": {"O": 0.1, "Si": 0.0, "Hf": 0.0, "Nd": 0.0, "U": 0.89}, "threshold_shift_V": 1.018, "largest_force_left_eV_per_angstrom": 0.099, "dopants": {"Nd": {"effective_coordination_number": 4.07, "oxygen_bond_angstrom": 2.297, "share_of_its_oxygens_on_Si": 0.44, "share_of_its_oxygens_on_Hf": 0.56}, "U": {"effective_coordination_number": 5.36, "oxygen_bond_angstrom": 2.071, "share_of_its_oxygens_on_Si": 0.0, "share_of_its_oxygens_on_Hf": 1.0}}, "Si_O_Si_bridges": 43, "oxygens_on_one_Si": 9, "O_O_bonds": 0}, "structure_from_the_learned_potentials": {"cell_angstrom": [10.5, 10.5, 29.0], "elements": "O O O Si O O Si O O Si Si Si O O Si Si O Si O Si O Si Si Si O O Si O Si O O O Si Si O O Si O O Si O O Si O O O O O O O O O O Si O Si Si O O Si O O O O O O O O Si O O O O Hf Hf O O O O O O O O Hf Hf O O Hf O O O Hf O O O O Hf Hf O O O O Hf O Hf O O O Hf O Hf Hf O O O O O Hf Hf Hf O O O Hf Hf O O Hf O Hf O O O Hf O Hf O O O O Hf O Hf O Nd O U O O U O O O O O O Nd", "tags": "0110111100111100010000100000110111010111101111010000110011100111100010102121122122212112121111111122221112222122121112211221221112222211211222111111111111111", "positions_angstrom": [[9.99, 1.163, 5.667], [7.106, 0.415, 11.371], [5.365, 9.931, 13.182], [6.334, 0.602, 7.457], [10.394, 8.235, 9.586], [7.115, 4.794, 12.891], [8.44, 4.741, 11.991], [0.659, 8.067, 12.074], [8.33, 4.993, 8.16], [7.31, 4.896, 9.424], [0.11, 1.619, 9.558], [3.99, 8.773, 9.938], [8.102, 8.765, 10.425], [0.125, 2.869, 10.581], [10.016, 8.405, 8.048], [2.273, 7.023, 7.277], [2.165, 5.665, 6.379], [7.761, 7.335, 11.076], [5.89, 4.426, 8.744], [10.462, 2.546, 6.456], [2.137, 4.033, 8.449], [7.879, 7.685, 6.234], [3.201, 3.637, 11.967], [8.198, 4.75, 6.543], [9.816, 9.944, 7.547], [5.176, 10.099, 6.905], [4.969, 8.501, 7.127], [7.59, 0.715, 6.439], [6.816, 0.56, 12.933], [6.969, 6.392, 10.018], [8.616, 7.689, 7.672], [3.524, 2.295, 11.065], [0.257, 2.875, 12.224], [1.024, 7.632, 10.597], [2.608, 6.528, 8.802], [7.973, 4.017, 10.588], [9.007, 10.452, 6.222], [1.695, 3.556, 12.58], [3.251, 4.782, 10.795], [7.938, 10.354, 10.115], [2.849, 0.122, 12.194], [3.49, 7.952, 6.683], [5.379, 8.276, 12.714], [8.879, 6.307, 11.663], [9.347, 0.638, 9.938], [6.285, 2.0, 13.238], [8.546, 9.016, 5.47], [9.607, 3.921, 12.708], [6.987, 0.029, 8.822], [0.841, 7.789, 7.327], [8.214, 6.169, 5.7], [1.482, 3.083, 6.096], [2.416, 8.448, 10.167], [3.682, 10.493, 13.635], [6.249, 7.796, 6.389], [5.566, 3.624, 7.345], [2.211, 5.206, 9.64], [6.904, 7.738, 12.447], [1.528, 0.844, 9.895], [2.477, 4.132, 6.864], [10.492, 2.224, 8.039], [10.042, 9.416, 15.523], [4.664, 8.22, 11.301], [4.009, 10.415, 9.879], [4.156, 3.948, 13.222], [5.664, 2.043, 7.657], [4.088, 3.887, 6.716], [4.992, 8.235, 8.716], [2.948, 0.836, 10.71], [6.736, 4.058, 6.296], [0.99, 5.969, 10.436], [9.41, 3.754, 6.113], [3.551, 0.429, 21.516], [1.536, 9.193, 18.031], [2.139, 5.686, 22.001], [2.214, 2.385, 19.634], [10.24, 8.201, 18.128], [8.76, 2.188, 23.48], [8.762, 9.183, 23.482], [7.23, 4.063, 17.958], [1.024, 0.437, 21.715], [6.275, 3.938, 21.716], [0.702, 9.187, 23.527], [8.68, 4.007, 19.411], [10.055, 0.436, 23.108], [5.684, 4.764, 15.425], [7.862, 7.125, 17.834], [2.14, 9.186, 22.001], [4.922, 7.32, 13.904], [8.76, 5.688, 23.483], [2.384, 8.892, 19.785], [8.585, 0.401, 15.785], [7.944, 9.226, 19.76], [7.575, 9.167, 16.226], [2.302, 5.707, 19.875], [9.963, 2.535, 18.978], [9.349, 7.631, 16.206], [5.205, 2.893, 14.642], [8.803, 7.431, 21.523], [3.51, 9.184, 23.474], [8.803, 0.432, 21.524], [0.701, 2.187, 23.528], [6.102, 5.783, 18.353], [10.272, 1.574, 16.379], [3.403, 4.102, 19.256], [6.276, 0.439, 21.715], [3.55, 3.933, 21.518], [1.022, 3.936, 21.713], [4.803, 7.436, 23.102], [8.032, 0.537, 17.824], [7.391, 9.187, 22.008], [2.138, 2.187, 22.0], [2.263, 0.373, 17.191], [5.949, 2.186, 23.529], [0.495, 6.614, 15.866], [7.559, 5.752, 19.935], [6.928, 1.814, 15.884], [4.803, 0.435, 23.101], [10.055, 3.936, 23.107], [6.511, 6.038, 14.245], [4.157, 5.407, 17.718], [1.025, 7.436, 21.714], [6.276, 7.438, 21.717], [6.791, 9.166, 18.033], [4.803, 3.936, 23.102], [5.95, 5.686, 23.53], [2.028, 3.852, 17.472], [9.044, 0.676, 19.506], [7.624, 2.155, 19.892], [7.39, 2.187, 22.007], [3.508, 2.184, 23.471], [3.51, 5.688, 23.472], [0.703, 5.685, 23.527], [10.055, 7.435, 23.107], [2.846, 9.37, 14.358], [3.588, 7.194, 19.36], [3.552, 7.432, 21.516], [8.129, 6.625, 15.062], [0.354, 0.188, 18.884], [8.8, 3.935, 21.524], [7.39, 5.687, 22.009], [5.95, 9.188, 23.529], [9.122, 7.16, 19.439], [5.445, 0.124, 18.031], [2.519, 5.855, 16.041], [0.13, 1.422, 12.853], [6.078, 2.072, 17.786], [8.027, 0.078, 13.853], [4.578, 2.636, 16.61], [1.193, 1.98, 17.809], [3.889, 1.374, 14.356], [4.943, 5.606, 19.945], [10.003, 5.456, 19.147], [5.4, 7.768, 18.476], [5.015, 2.819, 19.258], [2.659, 7.601, 17.54], [0.665, 9.781, 13.439]]}, "structure_after_r2SCAN": {"cell_angstrom": [10.5, 10.5, 29.0], "elements": "O O O Si O O Si O O Si Si Si O O Si Si O Si O Si O Si Si Si O O Si O Si O O O Si Si O O Si O O Si O O Si O O O O O O O O O O Si O Si Si O O Si O O O O O O O O Si O O O O Hf Hf O O O O O O O O Hf Hf O O Hf O O O Hf O O O O Hf Hf O O O O Hf O Hf O O O Hf O Hf Hf O O O O O Hf Hf Hf O O O Hf Hf O O Hf O Hf O O O Hf O Hf O O O O Hf O Hf O Nd O U O O U O O O O O O Nd", "tags": "0110111100111100010000100000110111010111101111010000110011100111100010102121122122212112121111111122221112222122121112211221221112222211211222111111111111111", "positions_angstrom": [[9.99, 1.163, 5.667], [7.078, 0.412, 11.367], [5.277, 9.994, 13.144], [6.334, 0.602, 7.457], [10.373, 8.25, 9.592], [7.112, 4.785, 12.957], [8.422, 4.747, 12.027], [0.653, 8.146, 12.095], [8.33, 4.993, 8.16], [7.31, 4.896, 9.424], [0.089, 1.614, 9.551], [3.964, 8.787, 9.906], [8.09, 8.77, 10.441], [0.11, 2.848, 10.594], [10.016, 8.405, 8.048], [2.273, 7.023, 7.277], [2.165, 5.665, 6.379], [7.734, 7.34, 11.083], [5.89, 4.426, 8.744], [10.462, 2.546, 6.456], [2.137, 4.033, 8.449], [7.879, 7.685, 6.234], [3.172, 3.632, 11.921], [8.198, 4.75, 6.543], [9.816, 9.944, 7.547], [5.176, 10.099, 6.905], [4.969, 8.501, 7.127], [7.59, 0.715, 6.439], [6.721, 0.612, 12.902], [6.968, 6.395, 10.015], [8.616, 7.689, 7.672], [3.496, 2.282, 11.04], [0.234, 2.849, 12.235], [1.003, 7.676, 10.618], [2.608, 6.528, 8.802], [7.962, 4.038, 10.613], [9.007, 10.452, 6.222], [1.685, 3.512, 12.577], [3.209, 4.786, 10.776], [7.923, 10.353, 10.116], [2.755, 0.12, 12.165], [3.49, 7.952, 6.683], [5.332, 8.336, 12.68], [8.84, 6.322, 11.713], [9.325, 0.642, 9.938], [6.221, 2.066, 13.176], [8.546, 9.016, 5.47], [9.603, 3.919, 12.726], [6.987, 0.029, 8.822], [0.841, 7.789, 7.327], [8.214, 6.169, 5.7], [1.482, 3.083, 6.096], [2.393, 8.463, 10.139], [3.593, 10.558, 13.596], [6.249, 7.796, 6.389], [5.566, 3.624, 7.345], [2.17, 5.221, 9.629], [6.847, 7.765, 12.433], [1.506, 0.835, 9.845], [2.477, 4.132, 6.864], [10.492, 2.224, 8.039], [9.839, 9.51, 15.588], [4.635, 8.249, 11.27], [3.987, 10.427, 9.858], [4.156, 4.007, 13.132], [5.664, 2.043, 7.657], [4.088, 3.887, 6.716], [4.992, 8.235, 8.716], [2.905, 0.829, 10.678], [6.736, 4.058, 6.296], [0.972, 6.007, 10.446], [9.41, 3.754, 6.113], [3.097, 0.51, 21.58], [1.135, 9.245, 18.091], [1.685, 5.767, 22.064], [1.81, 2.478, 19.725], [9.836, 8.273, 18.219], [8.306, 2.269, 23.544], [8.308, 9.264, 23.545], [6.854, 4.154, 18.015], [0.57, 0.518, 21.779], [5.821, 4.019, 21.78], [0.248, 9.268, 23.591], [8.268, 4.094, 19.493], [9.601, 0.517, 23.171], [5.5, 4.833, 15.429], [7.462, 7.213, 17.869], [1.686, 9.267, 22.065], [4.815, 7.417, 13.866], [8.306, 5.769, 23.546], [1.954, 8.968, 19.848], [8.34, 0.481, 15.818], [7.512, 9.312, 19.794], [7.315, 9.267, 16.262], [1.908, 5.794, 19.924], [9.563, 2.607, 19.087], [9.023, 7.745, 16.261], [5.132, 2.956, 14.581], [8.349, 7.512, 21.587], [3.056, 9.265, 23.538], [8.349, 0.513, 21.588], [0.247, 2.268, 23.592], [5.72, 5.887, 18.387], [9.951, 1.718, 16.476], [3.05, 4.195, 19.347], [5.822, 0.52, 21.779], [3.096, 4.014, 21.581], [0.568, 4.017, 21.776], [4.349, 7.517, 23.166], [7.668, 0.62, 17.856], [6.937, 9.268, 22.072], [1.684, 2.268, 22.064], [1.873, 0.453, 17.316], [5.495, 2.268, 23.593], [0.124, 6.692, 15.946], [7.128, 5.838, 19.991], [6.71, 1.929, 15.877], [4.349, 0.516, 23.165], [9.601, 4.017, 23.17], [6.319, 6.058, 14.197], [3.799, 5.478, 17.781], [0.571, 7.517, 21.778], [5.822, 7.519, 21.781], [6.418, 9.246, 18.029], [4.349, 4.017, 23.165], [5.496, 5.767, 23.593], [1.714, 3.896, 17.546], [8.609, 0.741, 19.577], [7.199, 2.229, 19.936], [6.936, 2.268, 22.071], [3.054, 2.266, 23.535], [3.056, 5.769, 23.536], [0.249, 5.766, 23.591], [9.601, 7.516, 23.17], [2.738, 9.503, 14.398], [3.2, 7.289, 19.44], [3.098, 7.513, 21.58], [7.843, 6.752, 15.085], [-0.06, 0.26, 18.953], [8.346, 4.016, 21.588], [6.936, 5.768, 22.073], [5.496, 9.27, 23.592], [8.686, 7.245, 19.508], [5.092, 0.222, 17.99], [2.11, 5.83, 16.207], [0.088, 1.403, 12.887], [5.759, 2.156, 17.772], [7.878, 0.129, 13.891], [4.35, 2.721, 16.548], [0.799, 2.045, 17.958], [3.825, 1.457, 14.266], [4.542, 5.685, 20.005], [9.575, 5.547, 19.226], [5.009, 7.863, 18.53], [4.602, 2.866, 19.196], [2.27, 7.666, 17.612], [0.612, 9.803, 13.542]]}, "notes_on_the_results": {"known_limit": "Where our DFT code holds a lanthanide's 4f shell in the core, it uses pslibrary's PAW files with an added f projector. That projector was set by agreement with VASP, so a repeat in VASP isn't wholly independent. "}, "run_times": ["melt and quench of 2 cells with the learned potential PET-MAD, 64 runs (157 atoms): 1,991 to 5,179 s each on 4 vCPUs (AMD EPYC, Intel Xeon).", "r²SCAN relaxation in our DFT code, 126 runs (157 atoms): 367 to 2,082 s each on 16 vCPUs (AMD EPYC, Intel Xeon).", "HSE06 single point in our DFT code, 4 runs (157 atoms): 545 to 947 s each on 16 vCPUs (AMD EPYC)."]}